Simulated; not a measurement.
{"step": "Si3H8* → SiH3SiHSiH3* + H*", "face": "NiSi(010)", "about": "Part of a network of reactions for the thermal atomic layer deposition of NiSi on itself. The slab was cut from the crystal at rev-vdW-DF2's lattice (a = 5.156, b = 3.364, c = 5.600 Å), and is 6.7 Å thick, with its lowest 40% of atoms held and Ni and Si outermost. In rev-vdW-DF2 its surface energy is 16% above that of the lowest face that was tried, (111), at chemical potentials midway between those of the film's equilibria with its two neighbouring solids. In rev-vdW-DF2's tests of this slab with Cl, CO and an adatom, a finer k-mesh than the energies' moved an energy of adsorption by up to 0.01 eV (0.9%), a wider cell (where the site was the same) by 0.05 eV (3.9%), and more held layers by 0.03 eV (2.3%), where the percentages are of those energies' mean size. Large adsorbates in the wide cell also shift the top atoms sideways, by up to 0.5 Å, which those tests don't cover. ", "method": "Plane-wave PAW DFT in our DFT code. rev-vdW-DF2 made the structures and vibrations, from starts that learned potentials proposed, and r²SCAN+rVV10, optB88-vdW and RPBE are single points on those structures. optB88-vdW is close kin to rev-vdW-DF2, so their agreement shows little, and RPBE has no dispersion, so it binds large fragments too weakly. A star marks what is adsorbed. Each fragment is alone in its cell on a clean face, where a film that grows is crowded and rough. Energies are electronic, with no zero-point energy unless they say so. The slab is Ni40Si40, with its lowest 32 atoms held, in a cell of 1.16 nm² by 25 Å, with a dipole correction. Its k-mesh is 2×2 shifted for structures and 3×3 shifted for energies, which are extrapolated from a Gaussian smearing of 0.2 eV. Each energy had a search for lower electronic states. rev-vdW-DF2's also tested for a magnet, and the other methods have spin only where it found one. Wavenumbers are with the slab held still, so by the reduced mass the stretch of a bond to one of its atoms is too low, by up to about half where that atom is much the lighter. Reactants and products are each at their lowest found, and apart, from runs that aren't among those timed here. For a metal complex that any cycle doses, a whole silane, H2, O2, O3 and N2O, that is only among the forms in which it lands from the gas. Free molecules and solids were relaxed in rev-vdW-DF2 too, in cells and meshes of their own, and each method has one cutoff for them and the slab. Atoms count as bonded within 1.22 times the sum of their covalent radii plus 0.1 Å, and hollows of different stacking aren't told apart.", "search": "The learned potential PET-MAD began 18 scans and 40 guesses with the bonds half made, and refined the lowest, which it also tried at 24 other places. Another learned potential climbed from 32 copies of the lowest tops. DFT tried 4 of the lowest paths, and a lower one may exist. Moves between sites and conformers are taken to be faster than the step. One calculator jumped between all these structures, which is the likely cause of any warning on its trajectory's energy.", "known_errors": ["Against 15 barriers of small molecules on Ru, Rh, Ir and NiAl, derived from measurements (three are those of functionals that match molecular beams, one of them RPBE), the mean absolute error was 0.41 eV (46% of the mean size) in rev-vdW-DF2, 0.50 (55%) in r²SCAN+rVV10, 0.35 (39%) in optB88-vdW and 0.16 (18%) in RPBE. On average rev-vdW-DF2 put the 7 from the gas 0.56 eV (77%) too low, the 5 splittings on the surface 0.29 eV (31%) too low and the 3 recombinations 0.28 eV (22%) too high. In rev-vdW-DF2, 29 differences between them of over 0.2 eV (0.87 on average) were 58% off, and 86% had the right sign. So rev-vdW-DF2 missed our pass mark (0.2 eV and 25%, with differences under 50% off and 85% right in sign). RPBE met it. Trends between faces are barely tested. No measured case had a halogen, a precursor or a large ligand, or was on Mo or a silicide.", "A random 162 steps were searched again on PET-MAD alone, about three times as hard and from another seed. In rev-vdW-DF2 its top was over 0.1 eV lower (about 14% of a typical barrier) in 24, and that much higher in 11. Only 10 of the lower ones were converged saddles that lead to the products, and those were at most 0.5 eV lower.", "As a test of the program alone, VASP made r²SCAN+rVV10 single points on the same structures for 1099 steps of smaller fragments without spin. Its barriers differed from our DFT code's by a mean 0.004 eV (0.6% of their mean size), and by at most 0.03."], "outcome": "The top is a saddle that was converged on DFT's forces, with a negative curvature along its mode. DFT relaxations from its two sides gave the structures before and after it. Those could stop at 0.05 eV/Å, so either may be a shelf and no true minimum.", "top_above_the_reactants_eV": {"rev-vdW-DF2": 0.19, "r²SCAN+rVV10": 0.22, "optB88-vdW": 0.21, "RPBE": 0.16, "range": "0.06 eV, 31% of their mean size (0.03 eV without RPBE)"}, "top_above_the_free_molecule_eV": {"rev-vdW-DF2": -1.49, "r²SCAN+rVV10": -1.66, "optB88-vdW": -1.32, "RPBE": -0.29, "range": "1.37 eV, 115% of their mean size (0.34 eV without RPBE)", "signs": "agree"}, "reaction_energy_eV": {"rev-vdW-DF2": -0.97, "r²SCAN+rVV10": -1.33, "optB88-vdW": -0.89, "RPBE": -0.86, "range": "0.47 eV, 46% of their mean size (0.44 eV without RPBE)", "signs": "agree"}, "rates": {"about": "By transition-state theory, at kT/h over the highest in free energy of the top and the two sides, with no tunnelling, diffusion or count of equivalent paths. Where two fragments meet, a constant is per site, and is to be multiplied by both coverages. The adsorbate's atoms vibrate harmonically on a rigid slab, with imaginary modes and those under 50 cm⁻¹ raised to that, which understates the entropy of what is loosely bound.", "°C": [200, 300, 400], "forward": {"rev-vdW-DF2_zero_point_change_to_the_top_eV": -0.07, "rev-vdW-DF2_prefactor_over_the_top_at_300_°C_per_s": "6.4e+12", "log10_rate_constant_per_s": {"rev-vdW-DF2": [11.5, 11.7, 12.0], "r²SCAN+rVV10": [11.1, 11.4, 11.7], "optB88-vdW": [11.3, 11.6, 11.8], "RPBE": [11.8, 12.0, 12.2], "range": [0.7, 0.6, 0.5], "range_without_RPBE": [0.4, 0.3, 0.3]}}, "backward": {"rev-vdW-DF2_zero_point_change_to_the_top_eV": -0.04, "rev-vdW-DF2_prefactor_over_the_top_at_300_°C_per_s": "9.7e+13", "log10_rate_constant_per_s": {"rev-vdW-DF2": [2.0, 4.2, 5.7], "r²SCAN+rVV10": [-2.3, 0.6, 2.6], "optB88-vdW": [2.6, 4.7, 6.1], "RPBE": [3.4, 5.4, 6.7], "range": [5.7, 4.8, 4.1], "range_without_RPBE": [4.9, 4.1, 3.5]}}, "from_the_gas": {"about": "Of an ideal gas that is trapped at every collision, and then either leaves or takes this step, on 15 sites a nm².", "collisions_per_site_and_s_at_10_Pa": [8400.0, 7600.0, 7000.0], "log10_chance_per_collision": {"rev-vdW-DF2": [0.0, 0.0, 0.0], "r²SCAN+rVV10": [0.0, 0.0, 0.0], "optB88-vdW": [0.0, 0.0, 0.0], "RPBE": [-2.4, -2.8, -3.1], "range": [2.4, 2.8, 3.1], "range_without_RPBE": [0.0, 0.0, 0.0]}}}, "in_rev-vdW-DF2": {"apart": {"Si3H8*": "Si to 2 Ni (×2); H to 1 Ni (×2)", "H*": "H to 1 Si", "SiH3SiHSiH3*": "Si to 1 Ni and 1 Si; H to 1 Si; Si to 2 Ni and 1 Si; Si to 2 Ni; H to 1 Ni"}, "along_the_path": {"before": {"eV_against_the_top_on_the_structures_mesh": -0.17, "parting_Si5–H6_Å": 1.67, "bonded": "Si to 2 Ni (×2); H to 1 Ni (×2)"}, "top": {"eV_against_the_top_on_the_structures_mesh": 0.0, "parting_Si5–H6_Å": 2.22, "bonded": "Si to 2 Ni (×2); H to 1 Ni (×2)"}, "after": {"eV_against_the_top_on_the_structures_mesh": -0.51, "parting_Si5–H6_Å": 2.94, "bonded": "Si to 2 Ni; H to 1 Ni; Si to 2 Ni and 1 Si; H to 2 Ni; H to 1 Si"}}, "at_the_top": {"bonds_to_the_slab_Å": {"Si1–Ni(s)": [2.3, 2.41], "H2–Ni(s)": [1.62], "Si5–Ni(s)": [2.28, 2.32], "H6–Ni(s)": [1.54]}, "own_bonds_Å": {"Si1–H2": 1.65, "Si1–H3": 1.5, "Si1–H4": 1.5, "Si1–Si5": 2.74, "Si5–H7": 1.51, "Si5–Si8": 2.35, "Si8–H9": 1.49, "Si8–H10": 1.49, "Si8–H11": 1.5}, "bader_charge_e": 0.14, "bader_charges_e": {"Si1": 1.83, "Si5": 0.85, "Si8": 2.01}, "work_function_eV": {"clean": 5.01, "with_it": 4.86}, "d_band_centre_of_the_bonded_atoms_when_clean_eV": -1.77, "largest_move_of_a_slab_atom_Å": 0.31, "wavenumbers_cm-1": "512i 43 81 99 123 185 186 230 261 286 333 388 432 464 483 494 550 638 671 755 836 883 906 914 1322 1458 1670 2029 2089 2124 2134 2149 2156", "structure_Å": "Si1 0.00 0.00 2.11; H2 -0.31 -1.57 1.71; H3 0.98 -0.28 3.20; H4 -1.33 0.29 2.74; Si5 0.64 2.66 1.97; H6 -0.16 4.62 1.33; H7 2.04 3.00 2.43; Si8 -0.79 2.97 3.81; H9 -2.20 2.82 3.34; H10 -0.53 2.01 4.93; H11 -0.58 4.36 4.31; Ni(s) 0.04 -1.38 0.14; Ni(s) 0.55 1.16 0.20; Ni(s) -0.01 3.73 0.07"}}, "notes": ["Past the top further bonds part, to give SiH3SiH* + SiH3* + H*, so the path doesn't end at the equation's products, and any backward rate follows only from detailed balance."], "doubts": ["Some of these results are doubtful; see the notes after them."], "notes_on_the_results": {"doubts": ["SiH3SiHSiH3* moves an atom of the slab by 1.35 Å, so it doesn't simply lie on the face as that was cut."]}, "run_times": ["a search for a fragment's poses with the learned potential PET-MAD (91 atoms): 934 s on 16 vCPUs (Intel Xeon).", "a search for a step's saddles with the learned potential PET-MAD (91 atoms): 1,109 s on 16 vCPUs (AMD EPYC).", "rev-vdW-DF2 search for a saddle and its ends in our DFT code, with the learned potential PET-MAD choosing the steps, 2 runs (91 atoms): 455 to 1,078 s each on 16 vCPUs (AMD EPYC).", "rev-vdW-DF2 relaxation of a slab in our DFT code (80 atoms): 40 s on 16 vCPUs (Intel Xeon).", "rev-vdW-DF2 single point on a slab in our DFT code, with a search for lower electronic states, 3 runs (80 to 91 atoms): 38 to 545 s each on 16 vCPUs (AMD EPYC, Intel Xeon).", "r²SCAN+rVV10 single point on a slab in our DFT code, with a search for lower electronic states, 2 runs (80 to 91 atoms): 163 to 477 s each on 16 vCPUs (AMD EPYC, Intel Xeon).", "optB88-vdW single point on a slab in our DFT code, with a search for lower electronic states, 2 runs (80 to 91 atoms): 35 to 67 s each on 16 vCPUs (AMD EPYC).", "RPBE single point on a slab in our DFT code, with a search for lower electronic states, 2 runs (80 to 91 atoms): 28 to 40 s each on 16 vCPUs (AMD EPYC).", "searches for saddles and their ends with a learned potential, and not DFT (91 atoms): 23 s on one shared H100.", "rev-vdW-DF2 force constants of an adsorbate by finite differences in our DFT code, 2 runs (91 atoms): 488 to 1,116 s each on 16 vCPUs (AMD EPYC)."]}